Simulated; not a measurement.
{"formula": "Fe2RhPt3", "space_group": "Cmmm", "property": "optical response and colour of a metal", "method": {"name": "r²SCAN", "program": "dft", "known_error": "In our tests on 21 metals, its reflectance near 633 nm missed the measured one by 4 percentage points in the median, but by 19 to 28 in copper, TiN and AuAl₂, and in an earlier test by 38 in VN."}, "notes": ["The spectrum is that of independent particles, without local fields or spin–orbit coupling. The free electrons' damping isn't calculated, but taken as 0.1 eV. The transitions between bands are smeared by 0.1 eV, and their lifetimes, which would smooth peaks and dips, are left out.", "A reflectance is a flat surface's at normal incidence, and the colour is that of its mirror reflection in daylight. They and ε are means over polarisations. The film is free-standing and has that mean ε, and the sunlight is AM1.5G. The sphere is far smaller than the wavelength, and a value for a range is a mean over photon energy.", "These are the figures of the magnetic order that is given, and can change much with that order. The plasma energy and colour can be far off if the moments are false.", "The lowest plasmon is taken as the first energy at which ε₁ rises through zero with an ε₂ under 2, or under 5 if that zero is sharp.", "The remaining notes are on the crystal's structure and ground state.", "r²SCAN puts the magnetic metals Cr, Fe and Co too low in energy beside many of their compounds, so one that has been made can seem unstable, most of all where that element is among its competing phases.", "The magnetic orders were compared without spin–orbit coupling, which is strong on Rh, and can change which is lowest.", "r²SCAN can give a metal moments that are too large, or that the real one lacks, and can choose the wrong order."], "structure": {"cell": {"a": 3.847, "b": 11.552, "c": 3.838}, "sites": [["Fe", "4i", 0, 0.3365, 0], ["Rh", "2a", 0, 0, 0], ["Pt", "2c", 0.5, 0, 0.5], ["Pt", "4j", 0, 0.1683, 0.5]], "relaxed_in": "r²SCAN", "starting_structure": "a calculated one from the Alexandria database"}, "values": {"unscreened_plasma_energy_of_free_electrons_eV": 5.06, "least_unscreened_plasma_energy_over_polarisations_eV": 4.23, "polarisation_of_plasmon_and_onset": "along a", "lowest_plasmon_eV": null, "interband_onset_eV": null, "reflectance_percent": {"450 nm": 65, "550 nm": 65, "633 nm": 65, "650 nm": 65}, "permittivity_at_633_nm": {"ε1": -5.8, "ε2": 35}, "interband_ε2": {"0.5 eV": 66, "0.75 eV": 53, "1 eV": 50, "1.25 eV": 40, "1.5 eV": 39, "2 eV": 34, "3 eV": 18, "5 eV": 6.2}, "plasmonic_quality_−ε1/ε2_at_633_nm": 0.17, "colour_CIELAB": {"L*": 84, "a*": 0, "b*": 0, "C*": 0}, "sunlight_absorbed_by_an_opaque_piece_percent": 33, "daylight_through_a_10_nm_film_percent": 13, "width_of_hyperbolic_range_eV": 0.0, "absorption_of_a_small_sphere_in_water_um2_per_um3": {"400 to 700 nm": 10, "700 to 1350 nm": 3.5}, "mean_interband_ε2_from_800_to_2500_nm": 48}, "ground_state": {"method": "r²SCAN", "program": "dft", "energy_above_hull_meV_per_atom": 11, "magnetic_order": "ferromagnetic"}, "notes_on_the_results": {"notes": ["The free electrons' plasma energy is 5.06 eV (5.9 along a, 4.9 along b and 4.2 along c). The plasmon is given for light polarised along a, where the crystal conducts best. That polarisation's ε₁ first rises through zero at 8.61 eV, but with an ε₂ of 3.3 that is too damped to count as a plasmon. With such a loss a zero counts only if its width is under a fifth of its energy, and this one's width is 6.35 eV. That polarisation has no plasmon up to 24 eV.", "For light polarised along a, the ε₂ of the transitions between bands is already over 1 at 0.3 eV, the lowest energy that is looked at, so no onset is given.", "At 633 nm, depending on the polarisation, it reflects 65% along a, 67% along b and 64% along c, a contrast of 3 points.", "The absorption of a small sphere of it in water has no strong, clear peak between 0.5 and 5 eV, but rises to 86 μm² per μm³ by 5 eV. The sphere's plasmon needs ε₁ near −3.5 and a small ε₂.", "From 1.11 eV to 1.77 eV, ε₁ is negative for one polarisation and positive for another, and that is the widest of several such stretches. But to count as hyperbolic it has to be larger in size than ε₂ in both, and no such range is 0.05 eV wide. Within that stretch it comes nearest at 1.64 eV, where ε is −6.3 + 36i along a, −1.1 + 43i along b and 2.0 + 35i along c."]}, "run_times": {"this_property": ["r²SCAN single point with independent-particle optics (6 atoms, 1,080 k-points, 540-point k-mesh for the optics, 115 bands, k·p interpolation between the k-points, spin-polarised): 3.0 min on 4 vCPUs (AMD EPYC)."]}}